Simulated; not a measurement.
{"material": "amorphous SiO₂/largely crystalline HfO₂ with an oxide layer of 75% Lu and 25% Sr", "family": "dipole layers between amorphous silica and largely crystalline hafnia", "design": {"dopant": "Lu", "codopant": "Sr", "share": 25}, "added_cations_1e14_per_cm2": {"Lu": 5.44, "Sr": 1.81}, "method": "Learned potentials made this structure. NEP89 quenched the two films, and PET-MAD relaxed them, and then, with every mass set to 25 u, melted the middle of the stack at 5000 K, held it at 3200 K for 4.5 ps, cooled it to 1400 K in 9 ps and then to 100 K, and relaxed it. r²SCAN at 500 eV (PAW, Γ point, dipole correction) then relaxed it for up to 12 steps, towards 0.12 eV/Å. Atoms tagged 0 stayed where the potentials put them, and those tagged 2 moved as one body. The undoped stacks' and crystalline oxides' values were calculated beforehand in the DFT code, with the same PAW files. A threshold shift is the vacuum step of a blank, which is the same stack with a layer of HfO₂, less this stack's.", "check_against_measurements": "This method missed its check: for six elements, differences between mean shifts were 0.32 V off, where 0.25 was allowed and predicting no change gives 0.44. That supports a large change's direction, and not its size. The other quantities are unchecked. No measured shift was compared for Lu. Measured with Sr alone, in other stacks: the most negative of five caps of unknown dose (Kirsch et al., Applied Physics Letters, 2008), whose shifts were 0.25 to 0.6 V in size (Sivasubramani et al., VLSI Symposium 2007).", "limits": "There is no silicon channel, gate metal or fixed charge, and the layer was put at the interface by hand. The potentials have no explicit long-range electrostatics. PET-MAD's energies favour large dipoles more than r²SCAN's do, so it probably exaggerates differences between layers. The slab's free faces can set its gap. The melt's height is fixed by an assumed volume for each oxide, which the added thickness mostly repeats.", "note": "This is one small glass. Its step scatters from glass to glass by 0.6 to 1.2 V, depending on the layer, so only the mean of many is a prediction. A state's shares are as the DFT code divides it among the atoms, and another division would give other shares.", "zero_of_the_shifts": "The blank only adds HfO₂ to HfO₂, which should shift nothing, yet its vacuum step lies 0.26 ± 0.05 V from that of the stack with no layer, for an unknown cause. So the zero of these shifts is unsure by about that much, and those from the blank were mostly more negative than the measured ones.", "threshold_shift_of_all_cells_V": {"mean": -0.418, "standard_error": 0.079, "cells": 126, "mean_from_the_stack_with_no_layer": -0.154}, "r2SCAN": {"vacuum_step_hafnia_less_silica_eV": -2.024, "slab_gap_eV": 3.656, "highest_filled_state_shares": {"O": 0.91, "Si": 0.01, "Hf": 0.0, "Lu": 0.07, "Sr": 0.01}, "lowest_empty_state_shares": {"O": 0.4, "Si": 0.0, "Hf": 0.6, "Lu": 0.0, "Sr": 0.0}, "threshold_shift_V": 0.601, "largest_force_left_eV_per_angstrom": 0.309, "dopants": {"Lu": {"effective_coordination_number": 5.04, "oxygen_bond_angstrom": 2.203, "share_of_its_oxygens_on_Si": 0.52, "share_of_its_oxygens_on_Hf": 0.52}, "Sr": {"effective_coordination_number": 4.17, "oxygen_bond_angstrom": 2.514, "share_of_its_oxygens_on_Si": 0.56, "share_of_its_oxygens_on_Hf": 0.44}}, "Si_O_Si_bridges": 41, "oxygens_on_one_Si": 14, "O_O_bonds": 0}, "structure_from_the_learned_potentials": {"cell_angstrom": [10.5, 10.5, 29.0], "elements": "O O Si O O O O O O Si Si O Si Si Si O O O Si O O O Si O O O Si Si O O Si O O O Si O Si O O Si O O O O O Si O Si O Si Si O O Si Si Si O O O O O Si O O O O Si Si O O O O Hf Hf O Hf O O Hf O Hf O O Hf Hf O Hf O Hf O O O O O O Hf O O O O O Hf O Hf O O Hf Hf O O Hf O O O O O O O O O Hf O O O O Hf O O Hf Hf Hf O O Hf O Hf Hf O O O O O Hf O Lu Lu O O O Lu O Lu Sr Lu Sr O O O Lu O O O O", "tags": "1000010001111101010001000001111010010001110111011001110010010001001010101112121211112221212222111111221111212121222121221211221211112222222211221111111111111111111", "positions_angstrom": [[5.397, 4.521, 10.123], [2.27, 1.735, 8.343], [4.449, 5.534, 6.145], [8.019, 7.15, 5.153], [8.524, 3.012, 6.377], [8.043, 4.319, 10.656], [5.318, 6.712, 5.404], [0.569, 9.319, 8.593], [6.514, 10.289, 7.643], [2.763, 0.751, 9.56], [2.476, 7.739, 11.832], [5.762, 8.705, 9.665], [9.064, 9.992, 13.681], [1.211, 0.141, 12.107], [6.81, 8.898, 8.46], [6.594, 4.699, 12.617], [5.598, 1.404, 5.78], [8.326, 9.043, 9.085], [6.651, 0.181, 6.045], [6.735, 7.722, 7.351], [9.37, 0.597, 7.796], [1.597, 1.43, 12.968], [8.494, 4.187, 7.49], [1.124, 5.967, 8.268], [9.398, 8.479, 6.844], [2.342, 7.92, 7.122], [1.857, 1.486, 6.755], [9.593, 4.084, 10.107], [6.227, 8.907, 12.273], [2.027, 6.74, 13.008], [6.632, 5.037, 11.046], [7.057, 4.287, 8.19], [3.973, 1.346, 10.457], [2.818, 5.676, 6.051], [5.484, 4.293, 8.535], [6.369, 2.238, 11.459], [4.62, 2.615, 6.278], [8.17, 0.663, 5.608], [8.886, 5.684, 7.074], [5.622, 7.979, 11.102], [2.08, 9.258, 12.305], [4.097, 7.616, 11.511], [1.88, 10.378, 6.523], [1.476, 0.54, 10.541], [10.111, 10.291, 12.461], [1.264, 5.847, 9.899], [4.791, 5.529, 7.741], [4.837, 1.911, 11.76], [5.715, 9.598, 14.801], [1.972, 9.331, 7.757], [1.638, 6.504, 6.802], [10.114, 3.027, 11.214], [7.648, 0.349, 13.267], [2.963, 3.891, 15.902], [9.27, 1.555, 6.473], [6.573, 7.714, 5.731], [1.737, 7.31, 10.447], [0.367, 1.914, 6.196], [4.869, 4.063, 5.546], [6.589, 6.662, 10.989], [4.868, 2.918, 7.879], [9.285, 6.987, 6.191], [3.149, 9.836, 8.749], [9.106, 3.512, 14.056], [9.59, 3.572, 8.518], [6.321, 9.27, 5.258], [6.099, 10.145, 13.313], [9.541, 9.507, 8.1], [4.947, 0.677, 12.867], [3.066, 2.214, 5.958], [10.183, 5.58, 10.288], [0.346, 6.641, 5.8], [4.963, 4.225, 19.678], [8.464, 4.25, 19.779], [10.146, 10.484, 20.163], [3.183, 0.678, 22.31], [4.795, 0.21, 18.1], [8.433, 9.769, 21.831], [4.884, 9.449, 19.695], [6.682, 7.364, 23.844], [1.486, 9.739, 19.654], [6.685, 0.389, 20.174], [10.15, 3.208, 19.358], [6.062, 4.022, 16.592], [10.182, 5.925, 22.321], [3.179, 4.551, 23.795], [8.436, 3.26, 23.418], [4.341, 6.85, 14.56], [4.934, 8.512, 23.415], [3.168, 5.35, 16.611], [1.434, 7.041, 22.029], [4.931, 1.796, 22.024], [4.933, 7.043, 22.026], [3.181, 9.801, 23.778], [5.546, 5.321, 18.052], [8.326, 9.674, 19.694], [10.171, 7.058, 16.192], [2.242, 4.35, 14.474], [6.647, 8.397, 19.914], [10.139, 5.691, 20.206], [10.181, 7.363, 23.844], [3.183, 5.924, 22.321], [8.685, 8.47, 14.068], [1.304, 4.238, 19.769], [6.458, 5.211, 15.146], [1.041, 7.994, 18.661], [6.682, 5.928, 22.318], [4.996, 8.109, 15.916], [10.187, 2.111, 23.838], [1.33, 5.457, 18.204], [8.433, 8.515, 23.416], [4.485, 3.436, 15.403], [8.438, 4.52, 21.838], [1.437, 1.795, 22.019], [1.428, 9.767, 21.831], [2.996, 3.113, 19.659], [6.685, 9.807, 23.787], [3.218, 0.45, 20.173], [4.938, 9.768, 21.832], [10.188, 4.553, 23.796], [2.91, 6.992, 18.371], [3.183, 2.108, 23.844], [6.69, 5.659, 20.231], [8.756, 8.013, 18.544], [4.928, 4.517, 21.839], [4.932, 3.26, 23.42], [6.804, 3.129, 19.726], [6.683, 4.554, 23.789], [3.205, 1.58, 18.308], [6.807, 6.933, 18.527], [10.146, 6.578, 18.124], [3.333, 5.658, 20.007], [8.431, 7.044, 22.027], [10.185, 0.676, 22.311], [6.683, 2.114, 23.84], [1.433, 8.511, 23.416], [6.683, 0.678, 22.313], [3.185, 7.361, 23.847], [10.182, 9.805, 23.786], [8.434, 1.795, 22.025], [4.911, 7.826, 18.146], [2.261, 2.74, 16.781], [1.436, 3.26, 23.417], [1.433, 4.516, 21.836], [6.628, 1.456, 18.284], [1.8, 3.439, 12.363], [6.92, 7.686, 16.549], [9.513, 0.092, 15.13], [4.905, 2.851, 18.027], [8.253, 2.634, 12.389], [3.994, 3.171, 12.424], [4.822, 4.859, 13.759], [8.463, 5.905, 14.118], [2.175, 6.639, 15.085], [9.856, 2.289, 16.014], [8.156, 10.475, 17.86], [7.526, 2.759, 16.842], [1.628, 0.404, 18.092], [8.743, 8.87, 16.297], [3.153, 8.426, 19.838], [2.042, 4.632, 10.596], [8.37, 5.428, 18.123], [2.989, 8.019, 16.528]]}, "structure_after_r2SCAN": {"cell_angstrom": [10.5, 10.5, 29.0], "elements": "O O Si O O O O O O Si Si O Si Si Si O O O Si O O O Si O O O Si Si O O Si O O O Si O Si O O Si O O O O O Si O Si O Si Si O O Si Si Si O O O O O Si O O O O Si Si O O O O Hf Hf O Hf O O Hf O Hf O O Hf Hf O Hf O Hf O O O O O O Hf O O O O O Hf O Hf O O Hf Hf O O Hf O O O O O O O O O Hf O O O O Hf O O Hf Hf Hf O O Hf O Hf Hf O O O O O Hf O Lu Lu O O O Lu O Lu Sr Lu Sr O O O Lu O O O O", "tags": "1000010001111101010001000001111010010001110111011001110010010001001010101112121211112221212222111111221111212121222121221211221211112222222211221111111111111111111", "positions_angstrom": [[5.42, 4.34, 10.13], [2.27, 1.735, 8.343], [4.449, 5.534, 6.145], [8.019, 7.15, 5.153], [8.524, 3.012, 6.377], [8.102, 4.232, 10.681], [5.318, 6.712, 5.404], [0.569, 9.319, 8.593], [6.514, 10.289, 7.643], [2.911, 0.77, 9.51], [2.545, 7.628, 11.742], [5.718, 8.797, 9.63], [9.173, 9.463, 13.398], [1.273, 0.004, 12.108], [6.81, 8.898, 8.46], [6.531, 5.099, 12.435], [5.598, 1.404, 5.78], [8.327, 9.054, 9.092], [6.651, 0.181, 6.045], [6.735, 7.722, 7.351], [9.37, 0.597, 7.796], [1.4, 1.187, 13.18], [8.494, 4.187, 7.49], [1.124, 5.967, 8.268], [9.398, 8.479, 6.844], [2.342, 7.92, 7.122], [1.857, 1.486, 6.755], [9.622, 4.015, 10.101], [6.304, 8.488, 12.192], [2.09, 6.668, 12.938], [6.698, 5.039, 10.869], [7.057, 4.287, 8.19], [4.28, 1.215, 10.242], [2.818, 5.676, 6.051], [5.484, 4.293, 8.535], [6.578, 2.097, 11.551], [4.62, 2.615, 6.278], [8.17, 0.663, 5.608], [8.886, 5.684, 7.074], [5.64, 7.805, 10.9], [2.189, 9.171, 12.188], [4.122, 7.446, 11.322], [1.88, 10.378, 6.523], [1.753, 0.769, 10.703], [10.13, 10.078, 12.174], [1.299, 5.774, 9.881], [4.791, 5.529, 7.741], [5.041, 1.658, 11.647], [5.791, 9.255, 14.674], [1.972, 9.331, 7.757], [1.638, 6.504, 6.802], [10.246, 2.864, 11.043], [7.76, -0.14, 13.116], [3.092, 3.235, 15.552], [9.27, 1.555, 6.473], [6.573, 7.714, 5.731], [1.715, 7.252, 10.408], [0.367, 1.914, 6.196], [4.869, 4.063, 5.546], [6.611, 6.59, 10.401], [4.868, 2.918, 7.879], [9.285, 6.987, 6.191], [3.149, 9.836, 8.749], [9.176, 2.918, 13.758], [9.59, 3.572, 8.518], [6.321, 9.27, 5.258], [6.178, 9.75, 13.186], [9.541, 9.507, 8.1], [5.1, 0.327, 12.644], [3.066, 2.214, 5.958], [10.244, 5.484, 10.341], [0.346, 6.641, 5.8], [5.187, 3.211, 19.201], [8.655, 3.287, 19.277], [10.378, 9.518, 19.702], [3.41, -0.342, 21.824], [4.993, -0.904, 17.505], [8.66, 8.75, 21.345], [5.109, 8.454, 19.238], [6.909, 6.345, 23.359], [1.716, 8.799, 19.173], [6.876, -0.598, 19.684], [10.347, 2.238, 18.848], [6.268, 3.046, 16.108], [10.41, 4.906, 21.835], [3.406, 3.532, 23.309], [8.663, 2.241, 22.932], [4.492, 6.442, 14.409], [5.161, 7.493, 22.93], [3.416, 4.674, 16.288], [1.661, 6.022, 21.543], [5.158, 0.777, 21.539], [5.16, 6.024, 21.541], [3.408, 8.782, 23.292], [5.808, 4.296, 17.611], [8.545, 8.702, 19.24], [10.479, 6.278, 15.772], [2.283, 3.864, 14.222], [6.882, 7.41, 19.433], [10.343, 4.698, 19.727], [10.408, 6.344, 23.358], [3.41, 4.905, 21.836], [8.867, 7.905, 13.65], [1.501, 3.241, 19.271], [6.668, 4.441, 14.888], [1.209, 7.018, 18.353], [6.909, 4.908, 21.832], [5.102, 7.683, 15.774], [10.414, 1.092, 23.352], [1.507, 4.497, 17.743], [8.66, 7.496, 22.93], [4.569, 2.745, 15.0], [8.665, 3.5, 21.352], [1.664, 0.776, 21.533], [1.655, 8.748, 21.345], [3.2, 2.127, 19.174], [6.912, 8.788, 23.302], [3.484, -0.494, 19.653], [5.165, 8.749, 21.346], [10.415, 3.534, 23.31], [3.101, 6.042, 18.007], [3.41, 1.088, 23.359], [6.95, 4.682, 19.748], [8.973, 7.066, 18.089], [5.156, 3.498, 21.353], [5.159, 2.241, 22.934], [7.024, 2.126, 19.244], [6.91, 3.535, 23.304], [3.406, 0.629, 17.795], [7.02, 5.979, 18.007], [10.353, 5.648, 17.697], [3.548, 4.659, 19.574], [8.658, 6.025, 21.541], [10.412, -0.343, 21.826], [6.91, 1.095, 23.355], [1.66, 7.492, 22.93], [6.91, -0.341, 21.827], [3.412, 6.342, 23.361], [10.409, 8.786, 23.3], [8.661, 0.776, 21.539], [5.104, 6.803, 17.786], [2.422, 2.03, 16.408], [1.663, 2.241, 22.931], [1.66, 3.497, 21.35], [6.841, 0.449, 17.752], [1.902, 3.048, 12.077], [7.075, 7.056, 16.163], [9.73, -0.588, 14.848], [5.119, 1.826, 17.544], [8.576, 1.908, 12.143], [4.075, 2.831, 12.26], [4.948, 4.514, 13.611], [8.598, 5.3, 13.773], [2.206, 6.107, 14.906], [10.266, 1.639, 15.525], [8.419, 9.546, 17.442], [7.752, 1.805, 16.385], [1.82, -0.512, 17.606], [9.009, 8.093, 15.906], [3.369, 7.484, 19.464], [2.125, 4.561, 10.526], [8.605, 4.49, 17.614], [3.09, 7.381, 16.393]]}, "run_times": ["melt and quench of 2 cells with the learned potential PET-MAD, 64 runs (163 atoms): 2,035 to 5,457 s each on 4 vCPUs (AMD EPYC, Intel Xeon).", "r²SCAN relaxation, 127 runs (163 atoms): 138 to 1,285 s each on 16 vCPUs (AMD EPYC, Intel Xeon).", "HSE06 single point, 4 runs (163 atoms): 678 to 1,212 s each on 16 vCPUs (Intel Xeon)."]}